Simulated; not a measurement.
{"formula": "C22H16Cl2CuN8O8", "space_group": "P-1", "property": "refractive index and optical absorption", "method": {"name": "r²SCAN+rVV10 by independent particles, moved to HSE06's gap, without excitons, local fields, phonons or spin–orbit coupling", "program": "dft", "known_error": "We have no test on magnets, and in our tests on 54 other crystals with direct gaps over 1.2 eV, it missed the refractive index measured below the gap by 3% on average."}, "notes": ["In a magnet one shift for all transitions is crude, and those within an ion's own shell, which colour many such crystals, are missing. Local fields, which are strong in a molecule or a molecular ion, would lower the index most along its bonds, and can halve the birefringence, though they hardly changed a carbonate's.", "The onsets share the error of HSE06's gap. In our tests on nine magnetic oxides of copper, HSE06's gap was always wider than the measured one, by 1.4 eV on average.", "Coordinates of k are in the reciprocal axes of the conventional cell.", "The remaining notes are on the crystal's structure and ground state.", "Without a U, the gap in r²SCAN+rVV10 of a compound with moments on an open d shell can be several times too narrow.", "r²SCAN+rVV10 can choose the wrong magnetic order, or give one to a crystal that really has none."], "caution": "The crystal's structure or ground state is in some doubt; see the notes after the results.", "values": {"refractive_index_at_long_wavelengths": 1.81, "electronic_permittivity": 3.29, "refractive_index_at_589_nm": 1.87, "refractive_index_at_589_nm_by_polarisation": {"at 42° from b": 1.53, "at 39° from c": 1.95, "nearly perpendicular to the bc plane": 2.09}, "birefringence_at_long_wavelengths": 0.491, "birefringence_at_589_nm": 0.566, "abbe_number": 19, "onset_of_direct_absorption_at_1_per_μm_eV": 4.14, "onset_above_band_gap_eV": 0.94, "onset_of_direct_absorption_at_10_per_μm_eV": 4.18, "direct_absorption_at_589_nm_per_μm": 0, "efficiency_of_an_ideal_solar_cell_0.5_μm_thick_by_direct_absorption_percent": 0.1}, "structure": {"cell": {"a": 7.329, "b": 8.921, "c": 9.683, "alpha": 93.07, "beta": 108.46, "gamma": 103.46}, "sites": [["Cu", "1a", 0, 0, 0], ["C", "2i", 0.049, 0.8092, 0.2329], ["C", "2i", 0.1354, 0.7431, 0.3551], ["C", "2i", 0.1615, 0.219, 0.8459], ["C", "2i", 0.2877, 0.5202, 0.1269], ["C", "2i", 0.3174, 0.6252, 0.0334], ["C", "2i", 0.3584, 0.4208, 0.7373], ["C", "2i", 0.3416, 0.7829, 0.4166], ["C", "2i", 0.3585, 0.9488, 0.2332], ["C", "2i", 0.4551, 0.8859, 0.3548], ["C", "2i", 0.4513, 0.4975, 0.2417], ["C", "2i", 0.4866, 0.2905, 0.9453], ["O", "2i", 0.0061, 0.2124, 0.1686], ["O", "2i", 0.032, 0.633, 0.642], ["O", "2i", 0.145, 0.9085, 0.6683], ["O", "2i", 0.2013, 0.2157, 0.4169], ["N", "2i", 0.1603, 0.9116, 0.1731], ["N", "2i", 0.221, 0.1437, 0.9594], ["N", "2i", 0.3276, 0.3149, 0.8313], ["N", "2i", 0.4191, 0.1852, 0.0218], ["H", "2i", 0.0471, 0.6632, 0.4036], ["H", "2i", 0.1396, 0.4517, 0.1149], ["H", "2i", 0.1987, 0.6486, 0.9444], ["H", "2i", 0.2301, 0.4351, 0.6518], ["H", "2i", 0.3839, 0.0805, 0.6001], ["H", "2i", 0.4129, 0.7344, 0.5132], ["H", "2i", 0.4413, 0.0313, 0.1822], ["H", "2i", 0.4249, 0.4131, 0.3142], ["Cl", "2i", 0.007, 0.2206, 0.3204]], "relaxed_in": "r²SCAN+rVV10", "starting_structure": "a measured one from the Crystallography Open Database"}, "ground_state": {"method": "r²SCAN+rVV10", "program": "dft", "energy_above_hull_meV_per_atom": 538, "magnetic_order": "ferromagnetic", "kind_of_order_is_decided_in_this_method": false}, "notes_on_the_results": {"notes": ["Every transition is moved up by 1.43 eV, which makes the least direct gap 3.31 eV, as in HSE06. The band gap in HSE06 is 3.20 eV, and without a phonon or the flip of a spin nothing is absorbed between the two.", "The transition across r²SCAN+rVV10's least direct gap, at the zone-boundary point k = (0.5, 0, 0), is forbidden or nearly so: its Kane energy 2|p|²/m is under 0.01 eV. The first transition at that point whose mean Kane energy is 1 eV or more lies 0.95 eV higher.", "Direct absorption that is under 1 per μm, but can still matter in a thick piece, begins at the least direct gap of 3.31 eV.", "Some polarisation reaches 1 per μm at 4.13 eV, and at 4.31 eV all of them do, a spread of 0.17 eV. The first polarisation lies at 33° from a and the last at 9° from b, 87° apart.", "Up to 10 eV, the mean ε₂, smoothed by 0.1 eV, has peaks of 3.9 at 4.5 eV, 2.5 at 5.7 eV and 3.3 at 6.4 eV.", "The remaining notes are on the crystal's structure and ground state.", "The magnetic order is undecided, since the lowest states are too close to rank with confidence. The spins lie 7.3 Å or more apart and hardly couple, so they would be paramagnetic at all but the lowest temperatures."]}, "run_times": {"this_property": ["HSE06 single point with band energies (57 atoms, 12 k-points, bands at 6 k-points, spin-polarised): 2.1 min on 16 vCPUs (Intel Xeon).", "r²SCAN+rVV10 single point with independent-particle optics (57 atoms, 80 k-points, 252 bands, k·p interpolation between the k-points, spin-polarised): 2.7 min on 16 vCPUs (AMD EPYC).", "r²SCAN+rVV10 single point with independent-particle optics (57 atoms, 80 k-points, 1 k-point for the optics, 74 empty bands, spin-polarised): 2.8 min on 16 vCPUs (Intel Xeon).", "Together these used 2.0 vCPU-hours."]}}